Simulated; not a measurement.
{"formula": "K3LiMo2O8", "space_group": "P-3m1", "property": "electric field gradients and quadrupole couplings", "method": {"name": "r²SCAN", "program": "dft", "known_error": "In our tests on 74 crystals, 83 quadrupole couplings of various elements lay typically 10% from the measured ones, and within 25% four times in five, though small ones can be far off."}, "notes": ["The gradients are for atoms at rest. Vzz is the tensor's principal value of largest size. A coupling is the size of eQVzz/h, for the isotope's tabulated quadrupole moment Q (Stone, IAEA, INDC(NDS)-0833, 2021). A site's number counts its element's sites in the structure's order.", "The remaining notes are on the crystal's structure and ground state.", "In a wide-gap oxide of Ti, V, Nb, Ta, Mo or W, the gap in r²SCAN is typically 0 to 15% below the measured edge of absorption, by our tests."], "structure": {"cell": {"a": 5.85, "c": 7.508}, "sites": [["K", "1a", 0, 0, 0], ["K", "2d", "1/3", "2/3", 0.3473], ["Li", "1b", 0, 0, 0.5], ["Mo", "2d", "1/3", "2/3", 0.7754], ["O", "2d", "1/3", "2/3", 0.0095], ["O", "6i", 0.1708, 0.8292, 0.6877]], "relaxed_in": "r²SCAN", "starting_structure": "a calculated one from the Alexandria database"}, "values": {"sites": {"K1": {"Vzz_1e21_V_per_m2": -2.86, "asymmetry": 0.0, "isotope": "39K", "quadrupole_coupling_size_MHz": 4.17, "highest_NQR_line_MHz": 2.09}, "K2": {"Vzz_1e21_V_per_m2": -0.56, "asymmetry": 0.0, "isotope": "39K", "quadrupole_coupling_size_MHz": 0.819, "highest_NQR_line_MHz": 0.409}, "Li": {"Vzz_1e21_V_per_m2": -0.076, "asymmetry": 0.0, "Vzz_axis": "along c", "isotope": "7Li", "quadrupole_coupling_size_MHz": 0.073, "highest_NQR_line_MHz": 0.037}, "Mo": {"Vzz_1e21_V_per_m2": -5.46, "asymmetry": 0.0, "isotope": "95Mo", "quadrupole_coupling_size_MHz": 2.91, "highest_NQR_line_MHz": 0.872}, "O1": {"Vzz_1e21_V_per_m2": 0.97, "asymmetry": 0.0, "isotope": "17O", "quadrupole_coupling_size_MHz": 0.601, "highest_NQR_line_MHz": 0.18}, "O2": {"Vzz_1e21_V_per_m2": 1.48, "asymmetry": 0.68, "isotope": "17O", "quadrupole_coupling_size_MHz": 0.919, "highest_NQR_line_MHz": 0.256}}}, "ground_state": {"method": "r²SCAN", "program": "dft", "energy_above_hull_meV_per_atom": 26, "magnetic_order": "none"}, "run_times": {"this_property": ["r²SCAN single point with electric field gradients (14 atoms, 240 k-points): 16 s on 4 vCPUs (Intel Xeon)."]}}